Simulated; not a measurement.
{"formula": "Rb4H3Cl", "space_group": "Cmmm", "property": "refractive index and optical absorption", "method": {"name": "r²SCAN+rVV10 by independent particles, moved to HSE06's gap, without excitons, local fields, phonons or spin–orbit coupling", "program": "dft", "known_error": "In our tests on 54 crystals with direct gaps over 1.2 eV, it missed the refractive index measured below the gap by 3% on average, while Abbe numbers were about a quarter too high, and absorption near the edge was often only half the measured."}, "notes": ["The onsets rest on HSE06's gap, which is too narrow in such halides, and leave out excitons, which lower a real edge and so take back part of that error. In our tests on five, that gap lay from 1.5 eV under the measured edge of absorption to 0.3 above it.", "The remaining notes are on the crystal's structure and ground state.", "The gap in r²SCAN+rVV10 is typically 20 to 30% too narrow, by our tests."], "structure": {"cell": {"a": 8.709, "b": 12.31, "c": 4.34}, "sites": [["Rb", "4g", 0.2683, 0, 0], ["Rb", "4j", 0, 0.2586, 0.5], ["H", "2c", 0.5, 0, 0.5], ["H", "4e", 0.25, 0.25, 0], ["Cl", "2d", 0, 0, 0.5]], "relaxed_in": "r²SCAN+rVV10", "starting_structure": "a calculated one from the Alexandria database"}, "values": {"refractive_index_at_long_wavelengths": 1.59, "electronic_permittivity": 2.53, "refractive_index_at_589_nm": 1.63, "birefringence_at_long_wavelengths": 0.002, "birefringence_at_589_nm": 0.003, "abbe_number": 21, "onset_of_direct_absorption_at_1_per_μm_eV": 4.27, "onset_above_band_gap_eV": 0.03, "onset_of_direct_absorption_at_10_per_μm_eV": 4.68, "direct_absorption_at_589_nm_per_μm": 0, "efficiency_of_an_ideal_solar_cell_0.5_μm_thick_by_direct_absorption_percent": 0.0}, "ground_state": {"method": "r²SCAN+rVV10", "program": "dft", "energy_above_hull_meV_per_atom": 15, "magnetic_order": "none"}, "notes_on_the_results": {"notes": ["Every transition is moved up by 0.65 eV, which makes the least direct gap 4.24 eV, as in HSE06. That is also its band gap.", "The transition across r²SCAN+rVV10's least direct gap, at Γ, is allowed: its Kane energy 2|p|²/m is 1.53 eV, as a mean over polarisations (4.6 along a, 0.00 along b and 0.00 along c).", "Some polarisation reaches 1 per μm at 4.24 eV, and at 4.61 eV all of them do, a spread of 0.36 eV. By axis, it is first reached at 4.24 eV along a, 4.61 eV along b and 4.29 eV along c.", "Up to 11 eV, the mean ε₂, smoothed by 0.1 eV, has peaks of 2.7 at 5.4 eV, 1.8 at 6.6 eV and 2.4 at 8.5 eV."]}, "run_times": {"this_property": ["HSE06 single point with band energies (8 atoms, 45 k-points, bands at 5 k-points): 11 s on 16 vCPUs (Intel Xeon).", "r²SCAN+rVV10 single point with independent-particle optics (8 atoms, 80 k-points, 20-point k-mesh for the optics, 65 bands, k·p interpolation between the k-points): 17 s on 4 vCPUs (Intel Xeon).", "r²SCAN+rVV10 single point with independent-particle optics (8 atoms, 80 k-points, 1 k-point for the optics, 21 empty bands): 16 s on 4 vCPUs (Intel Xeon).", "Together these used 5.1 vCPU-minutes."]}}